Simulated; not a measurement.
{"material": "amorphous Zn₆₁Ga₂₃Ge₈Si₈ oxide", "family": "amorphous oxide semiconductors", "design": {"base": "Zn", "second": "Ge", "second_percent": 8, "third": "Ga", "third_percent": 23, "fourth": "Si", "fourth_percent": 8}, "nominal_atomic_percent": {"Ga": 10.11, "Ge": 3.52, "O": 56.04, "Si": 3.52, "Zn": 26.81}, "method": "The learned potential PET-MAD-S 1.6 cooled 6 melts of about 99 atoms (starting temperature 2500 to 3200 K) at 54 to 70 K/ps, with its pressure corrected to DFT's, to 45% of their starting temperature, and then to 300 K in a few ps. r²SCAN+rVV10 then relaxed each glass's atoms and volume at 0 K. Springs kept the hot anions from pairing. So fast a quench leaves more disorder than a real glass has, and the composition may really crystallise or unmix. VASP then calculated the cells in r²SCAN+rVV10 at one k-point, without spin. A cell counts as relaxed if no force is over 0.15 eV/Å. A learned potential proposes how the ions follow a strain or a field, and directions in which it slides are pinned. That can leave one cell's modulus a fifth too high. The moduli are Voigt's averages, an upper bound. Neighbours are counted within 1.32 times the cation's usual distance to its three nearest anions, and their means are over the cations. The mean bond length averages each kind of bond's median. The formation energy is from the elements' crystals and molecules, whose runs had their own cutoff and k-meshes, with no correction. The electrons' responses are plain r²SCAN's. ε∞ is from our DFT code, by perturbation theory on a 3×3×3 mesh, with the cells as VASP had relaxed them. The ions' part of κ is VASP's, with Born charges from a finite field at one k-point. The spectrum is VASP's, of independent electrons on a 3×3×3 mesh, with the empty bands raised by HSE06's shift. Tauc's line is fitted where α is 30,000 to 200,000 per cm, and no gap is given where it ends well below the cells' lowest transitions. The index is at 633 nm, from our DFT code's ε∞, with that spectrum's dispersion.", "check_against_measurements": {"summary": "Against measurements on dense films and bulk glasses of oxides and oxynitrides, this method's mean error, and its root-mean-square error in a change, were: density 1% low and 5% (45 cases); Young's modulus 18% low and 21% (29 cases); index 1% high and 3% (34 cases); dielectric constant κ 3% low and 37% (76 cases); Tauc gap 13% low and 23% (31 cases, and 1 with no value). Over amorphous materials of all sorts, they were 1% high and 2% for 50 bond lengths, and 1% high and 13% for 53 coordination numbers. No formation energy or thermal conductivity was compared. Those cases had ε∞ from VASP's finite field at one k-point, so the index and κ with our DFT code's ε∞ haven't been compared with measurements.", "properties": {"density": {"bar": "met", "least_change_taken_as_resolved": "12%"}, "Young's modulus": {"bar": "missed, with an error in a change of 21% (23% among films), against a bar of 11% and 64% for predicting no change", "least_change_taken_as_resolved": "26%"}, "refractive index": {"bar": "missed, with an error in a change of 4.1% among films, against a bar of 3.5% and 19% for predicting no change", "least_change_taken_as_resolved": "7%"}, "dielectric constant κ": {"bar": "missed, with an error in a change of 37% (45% among films), against a bar of 15% and 90% for predicting no change", "least_change_taken_as_resolved": "57%"}, "mean bond length": {"bar": "missed, with an error in a change of 2.7% among films, against a bar of 2% and 22% for predicting no change", "least_change_taken_as_resolved": "4%"}, "mean coordination number": {"bar": "missed, with an error in a change of 13% (15% among films), against a bar of 10% and 69% for predicting no change", "least_change_taken_as_resolved": "17%"}}}, "density_g_per_cm3": {"mean": 5.043, "standard_error": 0.028, "cells": 6}, "youngs_modulus_gpa": {"mean": 86.309, "standard_error": 3.047, "cells": 6}, "refractive_index": {"mean": 1.927, "standard_error": 0.005, "cells": 4}, "static_dielectric_constant": {"mean": 11.565, "standard_error": 0.381, "cells": 4}, "mean_coordination": {"mean": 4.275, "standard_error": 0.037, "cells": 6}, "mean_bond_length_angstrom": {"mean": 1.919, "standard_error": 0.003, "cells": 6}, "formation_energy_ev_per_atom": {"mean": -1.847, "standard_error": 0.013, "cells": 6}, "reuss_lower_bound_on_youngs_modulus_gpa": 76.299, "neighbours": {"Ga": {"O": {"number": 4.233, "median_distance_angstrom": 1.866}}, "Ge": {"O": {"number": 4.19, "median_distance_angstrom": 1.767}}, "O": {"Ga": {"number": 0.76, "median_distance_angstrom": 1.866}, "Ge": {"number": 0.263, "median_distance_angstrom": 1.767}, "Si": {"number": 0.251, "median_distance_angstrom": 1.634}, "Zn": {"number": 2.078, "median_distance_angstrom": 1.992}}, "Si": {"O": {"number": 4.0, "median_distance_angstrom": 1.634}}, "Zn": {"O": {"number": 4.338, "median_distance_angstrom": 1.992}}}, "notes_on_the_results": {"remarks": ["HSE06's highest filled and lowest empty levels at Γ, which may be a defect's, lie 3.00, 3.12, 3.22, 3.09 eV apart in the cells. It puts the six levels on each side of the gap 1.32 eV further apart, on average, than r²SCAN does.", "No Tauc gap is given, since the fitted line ends below the cells' lowest transitions.", "The cells' own indices are 1.915, 1.941, 1.925, 1.929, and those cells' mean density is 5.042 g/cm³."]}, "run_times": ["r²SCAN response to a field in our DFT code, 4 runs (98 to 100 atoms): 25 to 31 s each on one H100."]}